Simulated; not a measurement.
{"formula": "C12H12BN8O4PbRe", "space_group": "P-1", "property": "relaxed structure and formation energy", "method": {"name": "r²SCAN+rVV10", "program": "dft", "known_error": "On molecular and organic crystals with hydrogen in our tests, none with a Hubbard U, it put 14 formation energies 0.1 eV per atom below their measured enthalpies, and made volumes 5% too small, on average. Its competing phases and elements may have used any of our builds. Put on one zero, their energies agreed within 0.13 meV per atom in nine of ten, but about one magnetic run in fifty ended in another state."}, "notes": ["The values with spin–orbit coupling rest on a further run, with no atom moved. All the others leave it out.", "The hull is built from a list of measured and predicted phases of these elements, in the same method. Most of those were relaxed by a learned potential and then loosely by DFT, which in a few left the potential's cell as it was.", "In our tests the cohesive energies of 22 transition metals missed by 0.4 eV per atom on average, and a compound carries its elements' errors in proportion.", "Without spin–orbit coupling, which lowers free atoms of Tl, Pb, Bi and Po, the cohesive energy is too high.", "The formation energy leaves out zero-point energy, which matters with so much hydrogen.", "An organic compound can lie far above the hull and still keep, since its bonds change only over high barriers.", "The groups are judged by their atoms' distances, and leave out bonds to metals.", "A label such as C1 counts that element's sites, in the structure's order.", "Our list of phases has no other structure of this formula, so none was compared.", "The gap in r²SCAN+rVV10 is typically 20 to 30% too narrow, by our tests."], "structure": {"cell": {"a": 8.488, "b": 10.141, "c": 10.98, "alpha": 74.12, "beta": 78.43, "gamma": 70.21}, "sites": [["Pb", "2i", 0.092, 0.3564, 0.1509], ["Re", "2i", 0.4605, 0.4413, 0.8539], ["B", "2i", 0.2769, 0.0815, 0.6928], ["C", "2i", 0.0047, 0.7759, 0.1969], ["C", "2i", 0.0562, 0.7285, 0.0862], ["C", "2i", 0.1133, 0.8951, 0.7698], ["C", "2i", 0.1617, 0.1978, 0.4736], ["C", "2i", 0.2066, 0.7675, 0.6274], ["C", "2i", 0.2103, 0.1593, 0.9105], ["C", "2i", 0.2111, 0.4013, 0.4239], ["C", "2i", 0.2778, 0.3273, 0.5351], ["C", "2i", 0.2877, 0.8699, 0.5963], ["C", "2i", 0.2984, 0.9909, 0.2203], ["C", "2i", 0.4371, 0.8964, 0.2734], ["C", "2i", 0.4577, 0.1145, 0.2278], ["O", "2i", 0.2463, 0.4986, 0.9088], ["O", "2i", 0.4317, 0.4457, 0.1335], ["O", "2i", 0.4805, 0.4385, 0.6949], ["O", "2i", 0.4484, 0.7314, 0.0657], ["N", "2i", 0.0802, 0.2308, 0.9803], ["N", "2i", 0.0964, 0.7852, 0.7364], ["N", "2i", 0.1377, 0.3196, 0.3863], ["N", "2i", 0.1656, 0.152, 0.8015], ["N", "2i", 0.2254, 0.9523, 0.6866], ["N", "2i", 0.2476, 0.1955, 0.5664], ["N", "2i", 0.312, 0.1275, 0.1926], ["N", "2i", 0.4612, 0.0244, 0.7215], ["H", "2i", 0.0494, 0.9334, 0.8542], ["H", "2i", 0.0726, 0.7651, 0.2741], ["H", "2i", 0.1201, 0.1091, 0.4717], ["H", "2i", 0.1802, 0.6696, 0.0495], ["H", "2i", 0.1942, 0.9682, 0.1978], ["H", "2i", 0.2132, 0.5065, 0.3687], ["H", "2i", 0.2212, 0.6828, 0.5806], ["H", "2i", 0.3374, 0.1135, 0.9356], ["H", "2i", 0.3405, 0.3591, 0.5933], ["H", "2i", 0.383, 0.8909, 0.5192], ["H", "2i", 0.4713, 0.7812, 0.3047], ["H", "2i", 0.5055, 0.2035, 0.2169]], "relaxed_in": "r²SCAN+rVV10", "before_relaxation": {"source": "a measured one from the Crystallography Open Database", "space_group": "P-1", "cell": {"a": 8.492, "b": 10.283, "c": 11.101, "alpha": 73.89, "beta": 79.16, "gamma": 70.99}, "sites": [["Pb", "2i", 0.0995, 0.3442, 0.1489], ["Re", "2i", 0.4501, 0.4469, 0.8524], ["B", "2i", 0.2754, 0.083, 0.6925], ["C", "2i", 0.0026, 0.7691, 0.2018], ["C", "2i", 0.0517, 0.7262, 0.0942], ["C", "2i", 0.1107, 0.8997, 0.7711], ["C", "2i", 0.1671, 0.1945, 0.471], ["C", "2i", 0.2004, 0.7714, 0.6334], ["C", "2i", 0.2075, 0.1563, 0.9104], ["C", "2i", 0.2153, 0.3955, 0.4211], ["C", "2i", 0.2748, 0.3262, 0.5322], ["C", "2i", 0.2828, 0.8722, 0.6009], ["C", "2i", 0.2985, 0.9821, 0.2243], ["C", "2i", 0.4374, 0.8919, 0.2749], ["C", "2i", 0.4587, 0.1071, 0.2265], ["O", "2i", 0.2397, 0.506, 0.9086], ["O", "2i", 0.436, 0.4439, 0.1383], ["O", "2i", 0.464, 0.4428, 0.6961], ["O", "2i", 0.4643, 0.7223, 0.0649], ["N", "2i", 0.0805, 0.228, 0.9779], ["N", "2i", 0.0894, 0.7907, 0.7407], ["N", "2i", 0.1454, 0.3107, 0.3824], ["N", "2i", 0.1664, 0.1536, 0.7985], ["N", "2i", 0.2233, 0.9551, 0.689], ["N", "2i", 0.248, 0.1942, 0.5664], ["N", "2i", 0.3112, 0.1186, 0.1943], ["N", "2i", 0.4588, 0.029, 0.7227], ["H", "2i", 0.051, 0.936, 0.837], ["H", "2i", 0.053, 0.752, 0.266], ["H", "2i", 0.131, 0.124, 0.474], ["H", "2i", 0.151, 0.672, 0.067], ["H", "2i", 0.196, 0.963, 0.213], ["H", "2i", 0.209, 0.495, 0.38], ["H", "2i", 0.216, 0.704, 0.591], ["H", "2i", 0.317, 0.107, 0.935], ["H", "2i", 0.334, 0.343, 0.576], ["H", "2i", 0.368, 0.886, 0.535], ["H", "2i", 0.465, 0.804, 0.301], ["H", "2i", 0.5, 0.181, 0.216]]}}, "values": {"formation_energy_eV_per_atom": -0.33, "energy_above_hull_meV_per_atom": 177, "cohesive_energy_eV_per_atom": 5.14, "band_gap_eV": 3.53, "gap_is_direct": true, "least_direct_gap_eV": 3.53, "density_g_per_cm3": 2.88, "volume_Å3_per_atom": 10.89, "magnetic_order": "none", "formation_energy_with_spin_orbit_eV_per_atom": -0.321, "band_gap_with_spin_orbit_eV": 3.49, "least_direct_gap_with_spin_orbit_eV": 3.49, "covalent_groups_of_non_metals_per_formula_unit": {"C12H12BN8": 1}, "dimensions_of_bonding": 2, "is_polar": false, "nearest_neighbours_Å": {"C–H": 1.07, "C–N": 1.32, "B–N": 1.54, "Re–O": 1.72, "Pb–N": 2.43}, "neighbours": {"Pb": "4 N at 2.43 to 2.60 Å and 2 O at 2.86 and 2.94 Å [1 more O at 3.26 Å]", "Re": "4 O at 1.72 to 1.75 Å [ReO₄ tetrahedron]", "B": "4 N (3 at 1.54 and 1 at 1.55 Å)", "C1, C2, C5, C7, C8, C9, C10 and C11": "1 H at 1.07 to 1.08 Å, 1 C at 1.36 to 1.37 Å and 1 N at 1.37 to 1.38 Å (C–C–N 107 to 109°)", "C3, C4, C6 and C12": "1 H at 1.08 Å and 2 N at 1.32 to 1.36 Å (N–C–N 111 to 112°)", "O1": "1 Re at 1.75 Å and 2 Pb at 2.86 and 2.94 Å", "O2, O3 and O4": "1 Re at 1.72 to 1.74 Å", "N1, N2, N3 and N7": "2 C at 1.32 to 1.38 Å (106° apart) and 1 Pb at 2.43 to 2.60 Å", "N4, N5, N6 and N8": "2 C at 1.35 to 1.38 Å (106° apart) and 1 B at 1.54 to 1.55 Å", "H1, H2, H3, H4, H5, H6, H7, H8, H9, H10, H11 and H12": "1 C at 1.07 to 1.08 Å"}, "shortest_distances_of_other_pairs_Å": {"Pb–Pb": 3.95, "Re–Re": 3.96}, "lowest_mixture_of_other_formulas": [{"formula": "C3H6N6", "space_group": "P2_1/c", "share_of_atoms": 0.385, "formation_energy_eV_per_atom": -0.23}, {"formula": "NH4CH2O2N", "space_group": "Ibam", "share_of_atoms": 0.211, "formation_energy_eV_per_atom": -0.731, "structure_is_from": "the Materials Project"}, {"formula": "C", "share_of_atoms": 0.199}, {"formula": "Pb2B2O5", "space_group": "P1", "share_of_atoms": 0.115, "formation_energy_eV_per_atom": -2.091, "structure_is_from": "the Materials Project"}, {"formula": "NH3", "space_group": "P2_13", "share_of_atoms": 0.051, "formation_energy_eV_per_atom": -0.365, "structure_is_from": "the Materials Project"}, {"formula": "Re2C", "space_group": "P6_3/mmc", "share_of_atoms": 0.038, "formation_energy_eV_per_atom": -0.104, "structure_is_from": "the Materials Project"}], "energy_above_that_mixture_meV_per_atom": 177}, "measured": ["Measured at 100 K: a = 8.492 Å, b = 10.283 Å, c = 11.101 Å, α = 73.89°, β = 79.16° and γ = 70.99° (Inorganic Chemistry, 2005; COD 4309196). The relaxed volume is 3.0% smaller. In the measured cell, the relaxed fractional coordinates put every atom but H within 0.14 Å of its measured place, and every H within 0.31 Å. A measured place of H is often rough, above all where it was found with X-rays, which hardly see H and put it too near the atom that it is bonded to."], "notes_on_the_results": {"notes": ["DFT reaches this structure both by itself and after a learned potential has taken the relaxation's first steps. No distortion of lower symmetry was looked for, except any that an order of spins or orbitals brings, so the crystal may be unstable against one.", "Through its 2 O and 4 N, Pb shares an edge with 1 Pb, and corners with 2 Re. Through its 4 O, Re shares corners with 2 Pb. Through its 4 N, B shares no corner. That count leaves out C.", "The strongest bonds, judged by their lengths, form layers and separate ReO₄ groups, and the shortest contact between those is O–H at 2.12 Å. Between atoms other than H it is Pb–O at 2.86 Å.", "The formation energy is relative to fcc Pb, hcp Re, α-rhombohedral B, graphite, O₂ molecules, N₂ molecules and H₂ molecules.", "No moments survive from a start with parallel spins.", "The band gap is direct, at the zone-boundary point k = (0.5, 0, 0). Here k is in the reciprocal axes of the conventional cell."]}, "run_times": {"relaxation_and_ground_state": ["The learned potential PET-MAD, first guess at the structure, which DFT may not use (78 atoms): 70 s on 4 vCPUs (AMD EPYC).", "r²SCAN+rVV10 single point, 3 runs (78 atoms): from 10 s (8 k-points) to 21 s (12 k-points, spin-polarised) on 16 vCPUs (AMD EPYC), summing to 51 s.", "r²SCAN+rVV10 relaxation, 5 runs (78 atoms): from 17 s (12 k-points, 2 steps) to 68 s (12 k-points, 15 steps) on 16 vCPUs (AMD EPYC), summing to 3.1 min.", "r²SCAN+rVV10 single point with band energies, 2 runs (78 atoms, 12 k-points): 26 s (bands at 38 k-points) and 43 s (bands at 68 k-points) on 16 vCPUs (AMD EPYC).", "r²SCAN+rVV10+SOC single point with band energies (78 atoms, 8 k-points, bands at 13 k-points): 43 s on 16 vCPUs (AMD EPYC).", "Together these used 98 vCPU-minutes."]}}